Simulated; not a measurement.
{"subject": "A step of wet etching: the Si–N bond of Si(OPO(OH)₂)(OH)₂–NHSiH₃, attacked in water by water, with 3 further water molecules", "context": "The cluster is a free molecule that stands for one site of nitride in phosphoric acid, with no lattice to hold it. The etchant is met in rinses and every aqueous bath. Clusters and etchants are crossed systematically, so this needn't be a workable etch, and one step's rate isn't a film's etch rate.", "cluster_smiles": "O=P(O)(O)O[Si:1](O)(O)[NH:2][SiH3]", "etchant_smiles": "[OH2:3]", "numbered_atoms": "1 is the centre, 2 leaves it, and 3 or an atom like it attacks. Protons on N, O, S and halogens are free to move, so the names are of the starting forms.", "total_charge": 0, "method": {"search": "A learned potential (OrbMol-v2), with a correction for the solvent that we fitted to DFT, searched at random for the complexes, intermediates and saddles, with protons passing directly or by way of the other molecules. It kept only paths on which the named etchant breaks the named bond, though a water may bind the centre too, and which leave the cluster's other bonds whole. So an attack by another of the molecules, on another bond or on a capping group may be faster. Most of that search ran on a quicker network that we taught to copy the potential, which then refined the lowest. All structures are closed shells, so no path by way of radicals, or of the solid's own electrons and holes, was searched.", "structures_and_vibrations": "B3LYP-D4 in PySCF, in a C-PCM continuum of water with SMD's radii (but at least 2 Å for metals), then converged the lowest candidates, followed each saddle downhill to both its ends by relaxations in short steps, and gave the vibrations, by differences of its forces. Its basis is def2-SVP on H to F, and def2-TZVP on heavier atoms without the main groups' f functions, with diffuse functions on N, chalcogens and halogens. Every structure, vibration and energy here is from DFT or beyond. ", "energies": "Final energies are single points by PySCF, in the def2-TZVPD basis with density fitting, in SMD's continuum of water at 25 °C, with SMD18's radii for Br and I and at least 2 Å for each metal. Elements past Kr have def2's scalar-relativistic core potentials, and there is no other relativity, no spin–orbit coupling and no counterpoise correction. The second continuum is C-PCM, with 1.2 times the van der Waals radii (1.32 Å for H, and at least 2.4 Å for metals) and no surface tensions. The values in a vacuum are on the same structures. There most ions with two or more negative charges don't bind their last electrons, which only the basis holds in. CCSD(T) is a composite estimate of its basis limit in a vacuum, with ωB97M-V's solvation energy added: Hartree–Fock in quadruple zeta, MP2's correlation extrapolated from triple and quadruple zeta (both by PySCF), and Psi4's DLPNO-CCSD(T) less its local MP2 in triple zeta, with its normal cut-offs, but for a tight one on pairs and looser ones on triples. The bases are jun-cc-pV(n+d)Z for H, B to F and Al to Cl, cc-pwCVnZ for the d block, and aug-cc-pwCVnZ less its highest diffuse shell for the heavier p block, with core potentials from Cu on. The d block's outer cores and the heavier p block's d shells are correlated, and other cores are frozen. On 14 small reactions of ours, the local approximation was 0.014 eV (0.6% of their mean size) from canonical CCSD(T) on average, and at most 0.04 eV (3%), and bound every complex a little too weakly.", "charges_and_bond_orders": "Charges, Wiberg's bond orders (both in intrinsic atomic orbitals) and frontier levels are ωB97M-V's in SMD. Atoms are numbered by their lines in that point's own structure, and angles are in degrees.", "free_energies": "A free energy adds to each method's energy the zero-point and thermal terms of a rigid rotor and harmonic oscillator, with Grimme's free-rotor entropy for soft modes, at 1 mol/L. Each state is the lowest arrangement that was found for it, with no symmetry number or entropy of conformers, so values are for one bond. Changes of conformer and of hydrogen bonds, the moves of protons away from an intermediate's centre or within the reactants' and products' complexes, and a metal's uptake of water are all taken to be fast.", "barriers_and_rates": "The barrier is the largest rise in free energy along the path, from the separate reactants, their complex, or any intermediate that is reached before that rise's top. B3LYP-D4, with estimated thermal terms, judges which minima off the path are so reached. But where such a minimum seemed deep enough to raise the barrier, and its way in lay within about 30 kJ/mol of that top, ωB97M-V at 25 °C settles it for all methods. Every method's barrier is along the path that is lowest by ωB97M-V, which needn't be its own lowest. Rates are Eyring's, with no tunnelling or recrossing. The continuum is that of pure water at 25 °C at every temperature, which is a rough stand-in for a hot or concentrated bath, and its own entropy is counted in the energy. Bringing molecules together costs a gas's entropy here, so a barrier from the separate reactants probably grows too fast with temperature, by roughly 15 kJ/mol in 100 K, and these rates give no reliable activation energy."}, "known_errors": "These calculations missed their check against measurements, in every method. On 31 measured rates of molecules in water, ωB97M-V's barriers are 13 kJ/mol (17%) off on average, which is over a hundredfold in rate. It orders 49 of 53 clearly different pairs of molecules' rates rightly, but its differences are about as far off as the measured ones are large. Against 19 etch rates of Si, Ge and their compounds, each taken as one site's barrier, it's 27 kJ/mol (30%) off, and orders only 16 of 21 clear pairs rightly, so it doesn't predict selectivities. Its 22 activation energies are 30 kJ/mol (51%) too low on average. No molecule tested an oxidation, fluoride's attack on Si, or any bond of Si or Ge but Si–O, and nothing tested HfO₂, ZrO₂, a low-k film or any III–V compound but AlN. For Si–N bonds, ωB97M-V's barriers are 38 kJ/mol (40%) too low on average against six etch rates of silicon nitride, and they wrongly make it faster than silica in dilute HF. In our own tests, three new searches in place of the one, with an earlier and less thorough way of following them up, moved 102 barriers by 4 kJ/mol (6%) on average, 13 of them by over 10, and by at most 26. Converging and vibrating the structures again in a triple-zeta basis on every atom moved 21 smaller cases' barriers by 1.2 kJ/mol (1.4%) on average, and by at most 4. The forces leave out the grid's response. Adding it, on a finer grid, moved 34 structures' free energies by 0.3 kJ/mol on average (0.4% of a typical barrier), and by at most 3.", "separate_reactants": {"about": "The zero of every level is the cluster alone at 1 mol/L, and the etchant together with its waters at 13.8 mol/L, which is pure water's 55.3 shared among such clusters, each in the continuum.", "cluster": {"centre": "Si6", "centre's_charge": 1.92, "centre's_neighbours": [{"atoms": "Si6–N9", "group": "NH(Si), which leaves", "length_ang": 1.685, "bond_order": 0.82, "charge": -1.21, "hydrogen_bonds_accepted": 0}, {"atoms": "Si6–O5", "group": "O(P)", "length_ang": 1.676, "bond_order": 0.62, "charge": -0.97, "hydrogen_bonds_accepted": 0, "angle_from_the_leaving_atom": 114}, {"atoms": "Si6–O7", "group": "OH", "length_ang": 1.639, "bond_order": 0.74, "charge": -0.89, "hydrogen_bonds_accepted": 1, "angle_from_the_leaving_atom": 113}, {"atoms": "Si6–O8", "group": "OH", "length_ang": 1.624, "bond_order": 0.79, "charge": -0.9, "hydrogen_bonds_accepted": 0, "angle_from_the_leaving_atom": 107}], "highest_filled_eV": -10.214, "lowest_empty_eV": 0.597}, "etchant_with_its_waters": {"molecules": "4 H₂O", "highest_filled_eV": -11.552}}, "mechanism": "associative: the centre takes a new group, and the bond breaks afterwards", "lowest_path_found": [{"point": "the reactants' complex", "molecules": "Si₂H₈PNO₆ + 4 H₂O", "free_energy_at_25_C_kJ_per_mol": {"ωB97M-V": -23.1, "PBE0-D3(BJ)": -34.1, "r²SCAN-D4": -34.8, "LC-ωPBE-D3(BJ)": -26.6, "ωB97M-V in C-PCM": -20.2}, "energy_without_thermal_terms_by_ωB97M-V_kJ_per_mol": -74.6, "centre": "Si6", "centre's_charge": 1.91, "centre's_neighbours": [{"atoms": "Si6–N9", "group": "NH(Si), which leaves", "length_ang": 1.695, "bond_order": 0.79, "charge": -1.21, "hydrogen_bonds_accepted": 0}, {"atoms": "Si6–O5", "group": "O(P)", "length_ang": 1.661, "bond_order": 0.65, "charge": -0.97, "hydrogen_bonds_accepted": 0, "angle_from_the_leaving_atom": 112}, {"atoms": "Si6–O7", "group": "OH", "length_ang": 1.62, "bond_order": 0.79, "charge": -0.93, "hydrogen_bonds_accepted": 0, "angle_from_the_leaving_atom": 110}, {"atoms": "Si6–O8", "group": "OH", "length_ang": 1.642, "bond_order": 0.73, "charge": -0.88, "hydrogen_bonds_accepted": 1, "angle_from_the_leaving_atom": 113}]}, {"point": "saddle 1", "what": "Between the two ends of its descents, Si6–O11 forms.", "unstable_mode_per_cm": "108i", "that_mode_mostly_changes": ["Si6–O11"], "free_energy_at_25_C_kJ_per_mol": {"ωB97M-V": 9.5, "PBE0-D3(BJ)": 6.2, "r²SCAN-D4": 0.4, "LC-ωPBE-D3(BJ)": 8.7, "ωB97M-V in C-PCM": 14.5}, "energy_without_thermal_terms_by_ωB97M-V_kJ_per_mol": -57.1, "centre": "Si6", "centre's_charge": 1.88, "centre's_neighbours": [{"atoms": "Si6–N9", "group": "NH₂(Si), which leaves", "length_ang": 1.87, "bond_order": 0.51, "charge": -0.95, "hydrogen_bonds_accepted": 0}, {"atoms": "Si6–O5", "group": "O(P)", "length_ang": 1.636, "bond_order": 0.69, "charge": -0.99, "hydrogen_bonds_accepted": 0, "angle_from_the_leaving_atom": 94}, {"atoms": "Si6–O7", "group": "OH", "length_ang": 1.629, "bond_order": 0.78, "charge": -0.89, "hydrogen_bonds_accepted": 0, "angle_from_the_leaving_atom": 94}, {"atoms": "Si6–O8", "group": "OH", "length_ang": 1.615, "bond_order": 0.81, "charge": -0.93, "hydrogen_bonds_accepted": 0, "angle_from_the_leaving_atom": 99}, {"atoms": "Si6–O11", "group": "OH₂", "length_ang": 2.288, "bond_order": 0.22, "charge": -0.73, "hydrogen_bonds_accepted": 0, "angle_from_the_leaving_atom": 174}]}, {"point": "intermediate 1", "what": "an adduct", "molecules": "Si₂H₁₀PNO₇ + 3 H₂O", "free_energy_at_25_C_kJ_per_mol": {"ωB97M-V": 4.1, "PBE0-D3(BJ)": -1.2, "r²SCAN-D4": -6.6, "LC-ωPBE-D3(BJ)": 1.0, "ωB97M-V in C-PCM": 14.3}, "energy_without_thermal_terms_by_ωB97M-V_kJ_per_mol": -70.9, "centre": "Si6", "centre's_charge": 1.86, "centre's_neighbours": [{"atoms": "Si6–N9", "group": "NH₂(Si), which leaves", "length_ang": 1.933, "bond_order": 0.46, "charge": -0.93, "hydrogen_bonds_accepted": 0}, {"atoms": "Si6–O5", "group": "O(P)", "length_ang": 1.663, "bond_order": 0.65, "charge": -0.99, "hydrogen_bonds_accepted": 0, "angle_from_the_leaving_atom": 88}, {"atoms": "Si6–O7", "group": "OH", "length_ang": 1.646, "bond_order": 0.76, "charge": -0.9, "hydrogen_bonds_accepted": 0, "angle_from_the_leaving_atom": 89}, {"atoms": "Si6–O8", "group": "OH", "length_ang": 1.653, "bond_order": 0.74, "charge": -0.9, "hydrogen_bonds_accepted": 1, "angle_from_the_leaving_atom": 89}, {"atoms": "Si6–O13", "group": "OH₂", "length_ang": 1.897, "bond_order": 0.43, "charge": -0.71, "hydrogen_bonds_accepted": 0, "angle_from_the_leaving_atom": 178}]}, {"point": "saddle 2", "what": "Between the two ends of its descents, H15 moves from O13 to O3.", "unstable_mode_per_cm": "768i", "that_mode_mostly_changes": ["O13–H15", "O3–H15"], "free_energy_at_25_C_kJ_per_mol": {"ωB97M-V": -1.2, "PBE0-D3(BJ)": -8.4, "r²SCAN-D4": -15.5, "LC-ωPBE-D3(BJ)": -5.8, "ωB97M-V in C-PCM": 5.0}, "energy_without_thermal_terms_by_ωB97M-V_kJ_per_mol": -67.0, "note": "By ωB97M-V, with the thermal terms, it lies under a neighbouring minimum, and so is no barrier from that side.", "centre": "Si6", "centre's_charge": 1.86, "centre's_neighbours": [{"atoms": "Si6–N9", "group": "NH₂(Si), which leaves", "length_ang": 1.962, "bond_order": 0.44, "charge": -0.93, "hydrogen_bonds_accepted": 0}, {"atoms": "Si6–O5", "group": "O(P)", "length_ang": 1.688, "bond_order": 0.61, "charge": -0.98, "hydrogen_bonds_accepted": 0, "angle_from_the_leaving_atom": 86}, {"atoms": "Si6–O7", "group": "OH", "length_ang": 1.653, "bond_order": 0.74, "charge": -0.9, "hydrogen_bonds_accepted": 0, "angle_from_the_leaving_atom": 87}, {"atoms": "Si6–O8", "group": "OH", "length_ang": 1.661, "bond_order": 0.73, "charge": -0.9, "hydrogen_bonds_accepted": 1, "angle_from_the_leaving_atom": 88}, {"atoms": "Si6–O13", "group": "OH", "length_ang": 1.807, "bond_order": 0.52, "charge": -0.79, "hydrogen_bonds_accepted": 1, "angle_from_the_leaving_atom": 176}], "other_changing_bonds": [{"atoms": "O3–H15", "length_ang": 1.198, "bond_order": 0.42}, {"atoms": "O13–H15", "length_ang": 1.219, "bond_order": 0.4}]}, {"point": "intermediate 2", "what": "an adduct", "molecules": "Si₂H₁₀PNO₇ + 3 H₂O", "free_energy_at_25_C_kJ_per_mol": {"ωB97M-V": -27.0, "PBE0-D3(BJ)": -31.4, "r²SCAN-D4": -37.5, "LC-ωPBE-D3(BJ)": -30.4, "ωB97M-V in C-PCM": -24.3}, "energy_without_thermal_terms_by_ωB97M-V_kJ_per_mol": -92.5, "centre": "Si6", "centre's_charge": 1.85, "centre's_neighbours": [{"atoms": "Si6–N9", "group": "NH₂(Si), which leaves", "length_ang": 2.002, "bond_order": 0.41, "charge": -0.94, "hydrogen_bonds_accepted": 0}, {"atoms": "Si6–O5", "group": "O(P)", "length_ang": 1.777, "bond_order": 0.53, "charge": -0.98, "hydrogen_bonds_accepted": 0, "angle_from_the_leaving_atom": 178}, {"atoms": "Si6–O7", "group": "OH", "length_ang": 1.664, "bond_order": 0.71, "charge": -0.92, "hydrogen_bonds_accepted": 0, "angle_from_the_leaving_atom": 85}, {"atoms": "Si6–O8", "group": "OH", "length_ang": 1.657, "bond_order": 0.73, "charge": -0.92, "hydrogen_bonds_accepted": 0, "angle_from_the_leaving_atom": 85}, {"atoms": "Si6–O12", "group": "OH", "length_ang": 1.674, "bond_order": 0.69, "charge": -0.87, "hydrogen_bonds_accepted": 1, "angle_from_the_leaving_atom": 91}], "imaginary_modes_counted_as_real_per_cm": ["23i"]}, {"point": "saddle 3", "what": "Between the two ends of its descents, Si6–N9 breaks.", "unstable_mode_per_cm": "120i", "that_mode_mostly_changes": ["Si6–N9"], "free_energy_at_25_C_kJ_per_mol": {"ωB97M-V": -10.9, "PBE0-D3(BJ)": -12.4, "r²SCAN-D4": -19.7, "LC-ωPBE-D3(BJ)": -7.3, "ωB97M-V in C-PCM": -9.6}, "energy_without_thermal_terms_by_ωB97M-V_kJ_per_mol": -69.3, "centre": "Si6", "centre's_charge": 1.91, "centre's_neighbours": [{"atoms": "Si6–N9", "group": "NH₂(Si), which leaves", "length_ang": 2.552, "bond_order": 0.16, "charge": -0.99, "hydrogen_bonds_accepted": 0}, {"atoms": "Si6–O5", "group": "O(P)", "length_ang": 1.696, "bond_order": 0.61, "charge": -0.98, "hydrogen_bonds_accepted": 0, "angle_from_the_leaving_atom": 176}, {"atoms": "Si6–O7", "group": "OH", "length_ang": 1.627, "bond_order": 0.78, "charge": -0.93, "hydrogen_bonds_accepted": 0, "angle_from_the_leaving_atom": 79}, {"atoms": "Si6–O8", "group": "OH", "length_ang": 1.641, "bond_order": 0.74, "charge": -0.9, "hydrogen_bonds_accepted": 0, "angle_from_the_leaving_atom": 77}, {"atoms": "Si6–O12", "group": "OH", "length_ang": 1.649, "bond_order": 0.72, "charge": -0.87, "hydrogen_bonds_accepted": 1, "angle_from_the_leaving_atom": 83}]}, {"point": "the products' complex", "molecules": "SiH₄PO₇⁻ + SiH₆N⁺ + 3 H₂O", "free_energy_at_25_C_kJ_per_mol": {"ωB97M-V": -61.4, "PBE0-D3(BJ)": -69.8, "r²SCAN-D4": -75.6, "LC-ωPBE-D3(BJ)": -62.4, "ωB97M-V in C-PCM": -59.2}, "energy_without_thermal_terms_by_ωB97M-V_kJ_per_mol": -125.5, "centre": "Si6", "centre's_charge": 1.95, "centre's_neighbours": [{"atoms": "Si6–N9", "group": "NH₃(Si), which leaves", "length_ang": 4.875, "bond_order": 0, "charge": -0.8, "hydrogen_bonds_accepted": 0}, {"atoms": "Si6–O5", "group": "O(P)", "length_ang": 1.649, "bond_order": 0.67, "charge": -0.99, "hydrogen_bonds_accepted": 0}, {"atoms": "Si6–O7", "group": "OH", "length_ang": 1.622, "bond_order": 0.79, "charge": -0.94, "hydrogen_bonds_accepted": 0}, {"atoms": "Si6–O8", "group": "OH", "length_ang": 1.632, "bond_order": 0.75, "charge": -0.92, "hydrogen_bonds_accepted": 1}, {"atoms": "Si6–O11", "group": "OH", "length_ang": 1.63, "bond_order": 0.76, "charge": -0.91, "hydrogen_bonds_accepted": 0}]}], "barrier": {"at_25_C_kJ_per_mol": {"ωB97M-V": 32.7, "PBE0-D3(BJ)": 40.3, "r²SCAN-D4": 35.3, "LC-ωPBE-D3(BJ)": 35.3, "ωB97M-V in C-PCM": 34.7}, "range_over_the_methods_kJ_per_mol": 7.6, "that_range_as_percent_of_ωB97M-V's_barrier": 23, "by_ωB97M-V_it_runs": "from the reactants' complex to saddle 1", "its_parts_by_ωB97M-V_kJ_per_mol": {"energy_in_a_vacuum": 9.0, "the_continuum": 8.5, "zero_point_energy": 9.4, "thermal_enthalpy": -4.3, "minus_T_times_entropy": 10.0}, "the_same_rise_by_the_structures'_B3LYP-D4_kJ_per_mol": 41.4}, "rates": [{"celsius": 25, "barrier_by_ωB97M-V_kJ_per_mol": 32.7, "log10_of_the_rate_per_second_in_pure_water": {"ωB97M-V": 7.1, "PBE0-D3(BJ)": 5.7, "r²SCAN-D4": 6.6, "LC-ωPBE-D3(BJ)": 6.6, "ωB97M-V in C-PCM": 6.7}}, {"celsius": 80, "barrier_by_ωB97M-V_kJ_per_mol": 34.0, "log10_of_the_rate_per_second_in_pure_water": {"ωB97M-V": 7.8, "PBE0-D3(BJ)": 6.7, "r²SCAN-D4": 7.5, "LC-ωPBE-D3(BJ)": 7.4, "ωB97M-V in C-PCM": 7.5}}, {"celsius": 160, "barrier_by_ωB97M-V_kJ_per_mol": 36.0, "log10_of_the_rate_per_second_in_pure_water": {"ωB97M-V": 8.6, "PBE0-D3(BJ)": 7.7, "r²SCAN-D4": 8.3, "LC-ωPBE-D3(BJ)": 8.3, "ωB97M-V in C-PCM": 8.0}}], "net_reaction": {"about": "That bond's reaction with the neutral reagent, between separate molecules in the continuum with no explicit water, each at 1 mol/L but for water, which is pure. Against eight measured equilibria, ωB97M-V's net reactions are 28 kJ/mol (109%) too favourable for the four in which HF replaces a borate's OH, and 6 (47%) off on average for the rest.", "smiles": "O + O=P(O)(O)O[Si](O)(O)N[SiH3] >> N[SiH3] + O=P(O)(O)O[Si](O)(O)O", "free_energy_at_25_C_kJ_per_mol": {"ωB97M-V": -34.3, "PBE0-D3(BJ)": -31.5, "r²SCAN-D4": -37.9, "LC-ωPBE-D3(BJ)": -29.1, "CCSD(T)": -34.0, "ωB97M-V in C-PCM": -39.6}, "energy_without_thermal_terms_by_ωB97M-V_kJ_per_mol": -15.3}, "other_saddles_or_held_points": {"about": "These are the structures' own B3LYP-D4 energies, with no thermal terms, above the reactants' complex. None is on the paths above.", "list": [{"between": ["the products' complex", "intermediate 1"], "is_a_saddle": true, "energy_kJ_per_mol": 46.9, "changing_bonds_ang": ["Si–N 2.48", "O–H 1.08", "O–H 1.05", "O–H 1.46", "O–H 1.39"]}]}, "starts_in_the_search": 11301, "series": ["Si(OH)₂R–NHSiH₃, in which what changes is the group R on the centre", "Si(OPO(OH)₂)(OH)₂–NHSiH₃ with each etchant"], "structures_ang": {"the separate cluster": ["O -1.229 -2.379 0.938", "P -1.022 -1.959 -0.573", "O -1.813 -2.811 -1.470", "O 0.541 -1.938 -0.850", "O -1.355 -0.430 -0.660", "Si -0.827 0.918 0.184", "O -0.561 0.235 1.651", "O -2.023 2.013 0.113", "N 0.556 1.636 -0.457", "Si 2.231 1.179 -0.323", "H -0.925 -1.688 1.571", "H 0.982 -2.806 -0.837", "H -0.129 0.725 2.366", "H -2.939 1.748 0.288", "H 0.372 2.398 -1.115", "H 2.731 0.523 -1.558", "H 3.053 2.390 -0.082", "H 2.358 0.244 0.815"], "the reactants' complex": ["O 0.708 0.850 -2.712", "P 1.244 0.497 -1.375", "O 1.307 1.752 -0.444", "O 2.662 -0.148 -1.489", "O 0.388 -0.583 -0.610", "Si -1.156 -0.804 -0.038", "O -2.083 -1.437 -1.206", "O -0.867 -1.886 1.163", "N -1.843 0.645 0.511", "Si -3.173 1.528 -0.176", "O 1.438 1.385 2.084", "O 1.560 -1.324 2.404", "O -1.494 -0.496 -3.621", "O 3.632 -1.221 0.622", "H 1.372 1.592 0.571", "H 4.305 -0.656 1.034", "H -1.927 -1.127 -2.147", "H -1.588 -2.126 1.764", "H -1.391 1.091 1.311", "H -2.996 1.701 -1.639", "H -4.473 0.843 0.041", "H -3.210 2.855 0.482", "H 1.462 0.415 2.284", "H 0.628 1.714 2.502", "H 0.706 -1.656 2.044", "H 2.911 -1.302 1.295", "H -2.152 0.152 -3.914", "H -0.694 0.037 -3.387", "H 3.058 -0.555 -0.631", "H 1.668 -1.736 3.275"], "saddle 1": ["O -1.522 -1.177 -1.325", "P -1.630 0.319 -1.146", "O -2.845 0.692 -0.204", "O -1.680 1.165 -2.382", "O -0.368 0.783 -0.260", "Si 1.268 0.766 -0.305", "O 2.052 2.125 0.135", "O 2.033 -0.344 -1.193", "N 1.446 -0.046 1.370", "Si 0.980 0.910 2.849", "O 0.920 1.917 -2.252", "O 0.612 -1.779 -2.898", "O -0.533 -2.087 1.051", "O -2.586 -0.568 2.100", "H -2.825 0.212 0.685", "H 1.469 1.612 -2.992", "H 2.092 2.839 -0.519", "H 1.553 -0.849 -1.914", "H 0.850 -0.906 1.322", "H 0.627 -0.075 3.891", "H 2.162 1.704 3.228", "H -0.171 1.753 2.484", "H 2.409 -0.394 1.478", "H -0.021 1.755 -2.521", "H 0.482 -1.387 -3.775", "H -0.248 -1.642 -2.422", "H -0.876 -1.931 0.135", "H -0.425 -3.045 1.146", "H -3.347 -1.107 2.365", "H -1.877 -1.214 1.866"], "intermediate 1": ["O -2.506 -2.501 0.755", "P -1.255 -1.908 0.217", "O 0.072 -2.475 0.698", "O -1.326 -1.941 -1.372", "O -1.213 -0.339 0.560", "Si -0.131 0.885 0.872", "O -0.273 1.733 2.276", "O 0.987 1.268 -0.285", "N -1.377 2.113 0.048", "Si -3.144 1.821 0.370", "O 0.612 -0.478 -2.508", "O 3.253 -0.169 0.324", "O 1.032 -0.358 1.708", "O 2.254 -2.274 -1.042", "H 0.760 -1.308 1.429", "H -0.607 -1.427 -1.840", "H 0.200 1.376 3.042", "H 1.903 0.931 -0.171", "H -1.217 2.082 -0.967", "H -3.610 0.828 -0.612", "H -3.820 3.121 0.165", "H -3.290 1.370 1.764", "H 0.729 0.298 -1.920", "H 0.473 -0.128 -3.401", "H 4.203 -0.120 0.507", "H 3.079 -0.997 -0.200", "H 1.991 -0.279 1.436", "H -1.117 3.070 0.317", "H 1.508 -2.449 -0.423", "H 1.830 -1.746 -1.748"], "saddle 2": ["O -2.488 -2.526 0.775", "P -1.267 -1.883 0.238", "O 0.086 -2.399 0.793", "O -1.261 -2.004 -1.338", "O -1.240 -0.322 0.534", "Si -0.105 0.869 0.906", "O -0.310 1.742 2.296", "O 1.000 1.280 -0.265", "N -1.354 2.120 0.055", "Si -3.120 1.838 0.350", "O 0.596 -0.473 -2.464", "O 3.264 -0.156 0.294", "O 0.961 -0.357 1.697", "O 2.284 -2.290 -1.090", "H 0.622 -1.465 1.318", "H -0.568 -1.450 -1.809", "H 0.151 1.387 3.071", "H 1.909 0.917 -0.155", "H -1.177 2.088 -0.957", "H -3.587 0.861 -0.648", "H -3.794 3.142 0.155", "H -3.298 1.371 1.736", "H 0.715 0.302 -1.873", "H 0.438 -0.121 -3.354", "H 4.223 -0.034 0.352", "H 3.095 -0.981 -0.230", "H 1.921 -0.279 1.490", "H -1.088 3.074 0.330", "H 1.576 -2.505 -0.449", "H 1.818 -1.746 -1.756"], "intermediate 2": ["O -1.473 1.285 -1.470", "P -1.172 1.935 -0.150", "O -0.609 3.391 -0.284", "O -2.449 2.155 0.733", "O -0.153 1.108 0.670", "Si 1.008 -0.214 0.419", "O 0.406 -1.079 1.706", "O 0.567 -0.540 -1.145", "N 2.283 -1.740 0.198", "Si 1.575 -3.239 -0.530", "O -3.893 0.028 1.026", "O 2.270 0.850 0.697", "O 1.949 3.472 0.011", "O -2.977 -1.025 -1.306", "H 3.067 -1.439 -0.394", "H -3.026 1.323 0.877", "H -0.348 -0.659 2.145", "H -0.163 0.015 -1.496", "H 2.705 -1.949 1.112", "H 2.333 -4.385 0.021", "H 0.154 -3.341 -0.157", "H 1.768 -3.151 -1.990", "H -3.610 -0.497 1.790", "H -3.608 -0.490 0.228", "H 2.144 2.532 0.258", "H 3.179 0.520 0.699", "H 0.410 3.465 -0.203", "H 2.424 3.623 -0.821", "H -2.430 -0.216 -1.453", "H -2.331 -1.739 -1.190"], "saddle 3": ["O -0.857 1.424 2.208", "P -1.600 1.705 0.843", "O -3.076 1.553 0.913", "O -1.198 3.164 0.467", "O -0.975 0.740 -0.216", "Si 0.294 -0.318 -0.602", "O 0.167 -1.519 0.488", "O -0.139 -0.681 -2.143", "N 2.162 -1.884 -1.358", "Si 2.694 -1.679 -3.018", "O -3.905 -0.815 2.043", "O 1.549 0.732 -0.399", "O 1.268 3.437 -0.172", "O -1.329 -1.110 2.735", "H 2.909 -1.839 -0.659", "H -0.208 3.319 0.239", "H -0.396 -1.394 1.291", "H -0.952 -0.252 -2.451", "H 1.669 -2.764 -1.193", "H 1.681 -2.279 -3.912", "H 2.851 -0.233 -3.299", "H 4.004 -2.338 -3.268", "H -2.310 -1.149 2.562", "H -4.205 -1.414 1.342", "H 1.810 3.765 0.563", "H 2.453 0.393 -0.454", "H -3.701 0.037 1.586", "H 1.496 2.479 -0.261", "H -0.997 0.489 2.556", "H -1.161 -1.573 3.570"], "the products' complex": ["O 1.426 1.209 0.453", "P 0.523 1.712 -0.631", "O -0.934 1.864 -0.286", "O 0.997 3.144 -1.168", "O 0.671 0.794 -1.930", "Si 0.542 -0.780 -2.404", "O 1.830 -1.656 -1.951", "O -0.802 -1.436 -1.751", "N -1.283 0.289 1.988", "Si -0.140 0.877 3.287", "O 0.499 -0.668 -4.030", "O 2.174 -1.344 0.700", "O -0.472 -2.177 0.966", "O -2.781 0.317 -1.520", "H -1.036 -0.683 1.649", "H 1.951 3.210 -1.341", "H 2.055 -1.659 -0.982", "H -1.619 -0.858 -1.698", "H -1.247 0.905 1.137", "H 1.099 0.096 3.166", "H -0.832 0.600 4.563", "H 0.047 2.322 3.075", "H -2.261 0.262 2.303", "H 0.406 -1.473 -4.560", "H 1.979 -0.368 0.703", "H 3.021 -1.463 1.154", "H -0.663 -2.033 0.014", "H 0.500 -2.041 1.020", "H -2.197 0.970 -1.057", "H -3.454 0.066 -0.869"]}, "run_times": ["search by a learned potential (OrbMol-v2) plus a model of solvation (30 atoms): 1,211 s on 32 vCPUs (Intel Xeon).", "convergence of saddles, with the descents to their ends, by B3LYP-D4 in C-PCM water, in PySCF, 4 runs (30 atoms): 631 to 880 s each on 16 vCPUs (AMD EPYC, Intel Xeon).", "relaxation of the lowest candidates by B3LYP-D4 in C-PCM water, in PySCF, 4 runs (30 atoms): 505 to 729 s each on 16 vCPUs (AMD EPYC, Intel Xeon).", "vibrations by B3LYP-D4 in C-PCM water, in PySCF, 7 runs (30 atoms): 694 to 950 s each on 32 vCPUs (AMD EPYC, Intel Xeon).", "search by a learned potential (OrbMol-v2) plus a model of solvation, 3 runs (12 to 18 atoms): 189 to 287 s each on 16 vCPUs (AMD EPYC).", "relaxation of the lowest candidates by B3LYP-D4 in C-PCM water, in PySCF, 2 runs (14 to 18 atoms): 173 to 240 s each on 8 vCPUs (AMD EPYC, Intel Xeon).", "vibrations by B3LYP-D4 in C-PCM water, in PySCF, 2 runs (14 to 18 atoms): 196 to 286 s each on 16 vCPUs (AMD EPYC).", "relaxation of the lowest candidates by B3LYP-D4 in C-PCM water, in PySCF, 3 runs (3 to 12 atoms): 17 to 133 s each on 4 vCPUs (AMD EPYC).", "vibrations by B3LYP-D4 in C-PCM water, in PySCF, 3 runs (3 to 12 atoms): 7 to 235 s each on 4 vCPUs (AMD EPYC, Intel Xeon).", "search by a learned potential (OrbMol-v2) plus a model of solvation, 2 runs (3 to 7 atoms): 10 to 22 s each on 4 vCPUs (AMD EPYC).", "def2-TZVPD single points in PySCF, in four functionals in SMD water, and in ωB97M-V also in C-PCM and a vacuum, 7 runs (30 atoms): 776 to 905 s each on 8 vCPUs (AMD EPYC, Intel Xeon).", "def2-TZVPD single points in PySCF, in four functionals in SMD water, and in ωB97M-V also in C-PCM and a vacuum, 5 runs (3 to 18 atoms): 18 to 383 s each on 4 vCPUs (AMD EPYC)."]}